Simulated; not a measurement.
{"formula": "LiMg2ScS4", "space_group": "P2/m", "property": "relaxed structure and formation energy", "method": {"name": "r²SCAN", "program": "dft", "known_error": "On compounds other than oxides and halides in our tests, it missed measured formation enthalpies by 0.06 eV per atom and volumes by 1.6% on average. Its competing phases and elements may have used any of our builds. Put on one zero, their energies agreed within 0.13 meV per atom in nine of ten, but about one magnetic run in fifty ended in another state."}, "notes": ["A learned potential took the relaxation's first steps, and DFT finished it. No distortion of lower symmetry was looked for, except any that an order of spins or orbitals brings, so the crystal may be unstable against one.", "The hull is built from a list of measured and predicted phases of these elements, in the same method. Most of those were relaxed by a learned potential and then loosely by DFT, which in a few left the potential's cell as it was.", "In our tests the cohesive energies of 22 transition metals missed by 0.4 eV per atom on average, and a compound carries its elements' errors in proportion.", "A label such as Mg1 counts that element's sites, in the structure's order.", "Our list of phases has no other structure of this formula, so none was compared.", "The gap in r²SCAN is typically 20 to 30% too narrow, by our tests."], "values": {"formation_energy_eV_per_atom": -1.815, "energy_above_hull_meV_per_atom": 35, "cohesive_energy_eV_per_atom": 4.42, "band_gap_eV": 1.71, "gap_is_direct": true, "least_direct_gap_eV": 1.71, "density_g_per_cm3": 2.69, "volume_Å3_per_atom": 17.63, "magnetic_order": "none", "dimensions_of_bonding": 3, "is_polar": false, "nearest_neighbours_Å": {"Li–S": 2.56, "Sc–S": 2.56, "Mg–S": 2.58}, "neighbours": {"Li": "6 S (2 at 2.56 and 4 at 2.65 Å) [LiS₆ octahedron]", "Mg1": "6 S (2 at 2.58 and 4 at 2.63 Å) [MgS₆ octahedron]", "Mg2": "6 S (2 at 2.58 and 4 at 2.59 Å) [MgS₆ octahedron]", "Sc": "6 S (2 at 2.56 and 4 at 2.61 Å) [ScS₆ octahedron]", "S1": "1 Li at 2.56 Å, 3 Mg (1 at 2.58 and 2 at 2.63 Å) and 2 Sc at 2.61 Å", "S2": "1 Sc at 2.56 Å, 3 Mg (1 at 2.58 and 2 at 2.59 Å) and 2 Li at 2.65 Å"}, "shortest_distances_of_other_pairs_Å": {"Li–Mg": 3.67, "Mg–Sc": 3.67, "Li–Sc": 3.67, "Mg–Mg": 3.67, "Li–Li": 3.7, "Sc–Sc": 3.7}, "lowest_mixture_of_other_formulas": [{"formula": "MgS", "space_group": "Fm-3m", "share_of_atoms": 0.5, "formation_energy_eV_per_atom": -1.677, "structure_is_from": "the Materials Project"}, {"formula": "LiScS2", "space_group": "R-3m", "share_of_atoms": 0.5, "formation_energy_eV_per_atom": -2.023, "structure_is_from": "the Materials Project"}], "energy_above_that_mixture_meV_per_atom": 35}, "structure": {"cell": {"a": 6.33, "b": 3.702, "c": 6.343, "beta": 108.4}, "sites": [["Li", "1a", 0, 0, 0], ["Mg", "1e", 0.5, 0.5, 0], ["Mg", "1g", 0.5, 0, 0.5], ["Sc", "1f", 0, 0.5, 0.5], ["S", "2m", 0.2463, 0, 0.7483], ["S", "2n", 0.2556, 0.5, 0.2574]], "relaxed_in": "r²SCAN", "before_relaxation": {"source": "a calculated one from the Alexandria database", "space_group": "P2/m", "cell": {"a": 6.348, "b": 3.714, "c": 6.363, "beta": 108.39}, "sites": [["Li", "1a", 0, 0, 0], ["Mg", "1e", 0.5, 0.5, 0], ["Mg", "1g", 0.5, 0, 0.5], ["Sc", "1f", 0, 0.5, 0.5], ["S", "2m", 0.2457, 0, 0.7484], ["S", "2n", 0.2552, 0.5, 0.2568]]}}, "notes_on_the_results": {"notes": ["Through its 6 S, Li shares edges with 2 Li, 6 Mg and 4 Sc, and corners with 6 Mg. Through its 6 S, Mg1 shares edges with 4 Li, 6 Mg and 2 Sc, and corners with 6 Sc. Through its 6 S, Mg2 shares edges with 2 Li, 6 Mg and 4 Sc, and corners with 6 Li. Through its 6 S, Sc shares edges with 4 Li, 6 Mg and 2 Sc, and corners with 6 Mg.", "The formation energy is relative to bcc Li, hcp Mg, hcp Sc (ferromagnetic in r²SCAN, unlike the real metal; the moments lower that metal by about 40 meV per Sc atom) and orthorhombic S₈.", "No moments survive from a start with parallel spins.", "The band gap is direct, at Γ."]}, "run_times": {"relaxation_and_ground_state": ["The learned potential PET-MAD, first guess at the structure, which DFT may not use (8 atoms): 12 s on 4 vCPUs (AMD EPYC).", "r²SCAN single point, 2 runs (8 atoms): 10 s (54 k-points, spin-polarised) and 13 s (250 k-points) on 4 vCPUs (Intel Xeon).", "r²SCAN relaxation (8 atoms, 54 k-points, 4 steps): 10 s on 4 vCPUs (Intel Xeon).", "r²SCAN single point with band energies, 2 runs (8 atoms, 60 k-points): 6 s (bands at 15 k-points) and 11 s (bands at 146 k-points) on 4 vCPUs (Intel Xeon).", "Together these used 4.1 vCPU-minutes."]}}